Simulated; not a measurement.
{"formula": "BeGeAsP", "space_group": "Cc", "property": "Raman spectrum", "method": {"name": "harmonic modes at Γ, from force constants, Born charges and Raman tensors by perturbation theory in r²SCAN, with Placzek's formula for a powder's areas at 532 nm and 300 K, off resonance", "program": "The DFT code, with our own scripts for the modes, their symmetries and their areas", "known_error": "In our tests on 40 insulators, half of 110 measured Raman lines were met within 1.4%, and nine in ten within 7%; the line of largest area was the one that is measured strongest in 8 of 10 crystals (whose spectra we took from memory), and no efficiency was set against a measured one."}, "notes": ["Strongest means of largest area. Widths aren't calculated, and a narrow line may stand taller.", "Only a few kinds of bond are examined in naming a mode's motion, so it may also stretch others."], "caution": "Some of these results are doubtful; see the notes after them.", "values": {"lines_allowed_by_symmetry": 21, "strongest_line_cm-1": 241, "strongest_line_percent_of_area": 25, "strongest_line_efficiency_1e-9_per_cm_per_sr": 4500, "total_efficiency_1e-9_per_cm_per_sr": 18000, "lines": [{"frequency_cm-1": 120, "symmetry": "A″", "area_percent_of_strongest": "<1", "kinetic_energy_and_motion": "Ge 46%, As 45%"}, {"frequency_cm-1": 121, "symmetry": "A′", "area_percent_of_strongest": 2, "kinetic_energy_and_motion": "Ge 46%, As 44%"}, {"frequency_cm-1": 164, "symmetry": "A′", "area_percent_of_strongest": 14, "kinetic_energy_and_motion": "As 51%, Ge 38%"}, {"frequency_cm-1": 167, "symmetry": "A″", "area_percent_of_strongest": 20, "kinetic_energy_and_motion": "As 54%, Ge 32%"}, {"frequency_cm-1": 173, "symmetry": "A″", "area_percent_of_strongest": 6, "kinetic_energy_and_motion": "Ge 45%, As 37%"}, {"frequency_cm-1": 208, "symmetry": "A′", "area_percent_of_strongest": 27, "kinetic_energy_and_motion": "P 63%, Be 17%"}, {"frequency_cm-1": 241, "symmetry": "A′", "area_percent_of_strongest": 100, "kinetic_energy_and_motion": "As 54%, Ge 30%, P 16%"}, {"frequency_cm-1": 247, "symmetry": "A″", "area_percent_of_strongest": 3, "kinetic_energy_and_motion": "As 60%, Ge 22%, P 17%"}, {"frequency_cm-1": 274, "symmetry": "A″", "area_percent_of_strongest": 3, "kinetic_energy_and_motion": "Ge 59%, As 39%"}, {"frequency_cm-1": 280, "symmetry": "A′", "area_percent_of_strongest": 30, "kinetic_energy_and_motion": "As 51%, Ge 48%"}, {"frequency_cm-1": 297, "symmetry": "A″", "area_percent_of_strongest": "<1", "kinetic_energy_and_motion": "P 63%, As 18%"}, {"frequency_cm-1": 333, "symmetry": "A′", "area_percent_of_strongest": 20, "kinetic_energy_and_motion": "P 65%, Ge 27%"}, {"frequency_cm-1": 351, "symmetry": "A″", "area_percent_of_strongest": 5, "kinetic_energy_and_motion": "P 61%, Ge 30%"}, {"frequency_cm-1": 369, "symmetry": "A″", "area_percent_of_strongest": 12, "kinetic_energy_and_motion": "P 86%"}, {"frequency_cm-1": 380, "symmetry": "A′", "area_percent_of_strongest": 27, "kinetic_energy_and_motion": "P 74%, Ge 22%"}, {"frequency_cm-1": 500, "symmetry": "A′", "area_percent_of_strongest": 20, "kinetic_energy_and_motion": "Be 92%; stretches Be–As"}, {"frequency_cm-1": 501, "symmetry": "A″", "area_percent_of_strongest": 13, "kinetic_energy_and_motion": "Be 92%; stretches Be–As"}, {"frequency_cm-1": 535, "symmetry": "A′", "area_percent_of_strongest": 60, "kinetic_energy_and_motion": "Be 87%; stretches Be–As"}, {"frequency_cm-1": 543, "symmetry": "A″", "area_percent_of_strongest": 27, "kinetic_energy_and_motion": "Be 86%; stretches Be–As and Be–P"}, {"frequency_cm-1": 578, "symmetry": "A″", "area_percent_of_strongest": 8, "kinetic_energy_and_motion": "Be 89%; stretches Be–P"}, {"frequency_cm-1": 589, "symmetry": "A′", "area_percent_of_strongest": 8, "kinetic_energy_and_motion": "Be 78%, P 21%; stretches Be–P"}], "optical_modes_by_where_symmetry_allows_them": {"Raman and infrared": "10A′ + 11A″"}, "mean_electronic_permittivity": 10.36}, "structure": {"cell": {"a": 7.485, "b": 7.485, "c": 6.491, "beta": 125.17}, "sites": [["Be", "4a", 0, 0.1336, 0], ["Ge", "4a", 0.0134, 0.3802, 0.5], ["As", "4a", 0.1179, 0.1106, 0.7502], ["P", "4a", 0.1448, 0.3625, 0.2499]], "relaxed_in": "r²SCAN", "starting_structure": "a calculated one from the Open Quantum Materials Database"}, "ground_state": {"method": "r²SCAN", "program": "dft", "energy_above_hull_meV_per_atom": 3, "magnetic_order": "none"}, "notes_on_the_results": {"notes": ["In the vibration at 241 cm⁻¹, with the largest move of an atom taken as 0.1 Å, the first-order changes of length include +0.04 to +0.05 Å for Be–P (2.17 to 2.18 Å long), +0.05 Å for Be–As (2.26 Å long) and −0.11 to −0.10 Å for Ge–As (2.42 Å long).", "With a least direct gap of only 1.38 eV in r²SCAN, the Raman strengths are rough, and in our test a gap of 1.2 eV gave ZnO the wrong strongest line. They grow fast as a gap narrows, so any error in the gap shows in them, and a laser of 2.33 eV that is near the real gap, or above it, gives other strengths, by resonance.", "Polar modes are given at their transverse frequencies, with only the Raman area that is scattered within about 15 cm⁻¹ of those. Their longitudinal and oblique waves scatter at other frequencies, up to 600 cm⁻¹, and are left out of the lines, the total and the shares.", "A separate calculation of its harmonic spectrum, by frozen waves, found no imaginary mode at its own wavevectors.", "The remaining notes are on the crystal's structure and ground state.", "At its size, the gap in r²SCAN is typically 20 to 40% too narrow, by our tests, and can be under half the real one."]}, "run_times": {"this_property": ["r²SCAN DFPT Γ-point phonons, permittivity and Born charges with their ground state (8 atoms, 147 k-points, 686-point k-mesh for the density and further k-points of its own for the field's response): 1.8 min on 16 vCPUs (AMD EPYC).", "r²SCAN DFPT Raman tensors and χ⁽²⁾ with their ground state (8 atoms, 100 k-points, 800-point k-mesh for the density and further k-points of its own for the field's response): 7.2 min on 16 vCPUs (AMD EPYC).", "Together these used 2.4 vCPU-hours."]}}